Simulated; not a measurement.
{"formula": "Cs2GaBSe4", "space_group": "C2", "property": "band gap", "method": {"name": "HSE06, without phonons or spin–orbit coupling, but for the values that name the coupling", "program": "dft", "known_error": "In our tests on 150 semiconductors to which it gave 1 to 4 eV, HSE06 missed the measured gap by 0.3 eV on average, and was up to about 1 eV too narrow in ionic ones."}, "notes": ["HSE06's band edges were sought on its k-mesh, at points where the ground state's bands lie at or near their edges, and where its own levels pointed to a narrower gap. So a place that symmetry doesn't fix is usually taken from those bands, and is only rough.", "Coordinates of k are in the reciprocal axes of the conventional cell."], "structure": {"cell": {"a": 7.351, "b": 12.436, "c": 5.966, "beta": 113.71}, "sites": [["Cs", "2a", 0, 0, 0], ["Cs", "2b", 0, 0.2834, 0.5], ["Ga", "2a", 0, 0.6426, 0], ["B", "2b", 0, 0.646, 0.5], ["Se", "4c", 0.1684, 0.7438, 0.8005], ["Se", "4c", 0.1698, 0.5465, 0.373]], "relaxed_in": "r²SCAN+rVV10", "starting_structure": "a calculated one from the Open Quantum Materials Database"}, "values": {"band_gap_eV": 3.32, "gap_type": "indirect", "valence_top_at": "near k = (0, 0.4, 0)", "conduction_bottom_at": "near k = (0.33, 0, 0.37)", "least_direct_gap_eV": 3.56, "least_direct_gap_at": "near k = (0.32, 0.09, −0.59)", "band_gap_with_spin_orbit_eV": 3.31}, "ground_state": {"method": "r²SCAN+rVV10", "program": "dft", "energy_above_hull_meV_per_atom": 51, "band_gap_eV": 2.7, "magnetic_order": "none"}, "notes_on_the_results": {"notes": ["The gap with spin–orbit coupling is HSE06's, less the 0.01 eV that the coupling takes from the gap in r²SCAN on this structure."]}, "run_times": {"this_property": ["HSE06 single point with band energies (8 atoms, 36 k-points, bands at 9 k-points): 25 s on 16 vCPUs (Intel Xeon).", "r²SCAN single point, 2 runs (8 atoms): 5 s (36 k-points) and 11 s (150 k-points) on 4 vCPUs (AMD EPYC).", "r²SCAN single point with band energies, 3 runs (8 atoms, 36 k-points): from 7 s (bands at 15 k-points) to 55 s (bands at 99 k-points) on 4 vCPUs, summing to 74 s.", "r²SCAN+SOC single point with band energies (8 atoms, 36 k-points, with a search for the band edges over many further k-points): 42 s on 16 vCPUs (Intel Xeon).", "Together these used 24 vCPU-minutes.", "Of these, the runs added for a study of the band edges with spin–orbit coupling (methods run: r²SCAN, r²SCAN+SOC) used 17 vCPU-minutes.", "A calculation may also rest on runs that weren't added for it."]}}